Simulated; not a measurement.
{"formula": "Ru2TiGa", "space_group": "P4/mmm", "property": "orbital make-up of the electronic states", "method": {"name": "r²SCAN, with Löwdin's projections of the states", "program": "our DFT code", "known_error": "In our tests on 61 crystals, our DFT code and VASP agreed within 0.05 eV on a centre and 1 point on a share nine times in ten, but another choice of orbitals often changes a share by 10 to 60% of itself, and typically moves a centre by 0.1 eV, or by 0.3 for an early metal's d and 0.7 for a metal's p."}, "notes": ["Our DFT code projects the states on free atoms' orbitals, made orthogonal by Löwdin's method, and our own script averages over energy, so counts and shares are approximate.", "A shell's centre is the mean energy of the middle 80% of its filled states, over all its element's atoms, and its marks are the means around their 10% and 90% points. Its count includes its share of the bonds, so a formally empty shell has one too.", "Energies are from the Fermi level, and states are counted down to −12 eV, or −17 for Ti 3d, Ga 4s and Ga 4p. A shell may have gaps between its marks, so its centre is a mean and needn't be a level. Weight in a distant band can pull a mark far out, and the centre too.", "Densities of states are of both spins, and are converged to about 5%, except beside narrow peaks and in dips. Those at the Fermi level are averaged over about 0.1 eV, so beside a steep edge they take in its tail.", "The rest of the states lies in shells that aren't named, such as most elements' outer s, or in no orbital, as between the atoms. Most metals' empty p shells aren't projected on, so their neighbours' counts and shares take in part of that weight."], "structure": {"cell": {"a": 4.239, "c": 3.082}, "sites": [["Ru", "2e", 0, 0.5, 0.5], ["Ti", "1a", 0, 0, 0], ["Ga", "1c", 0.5, 0.5, 0]], "relaxed_in": "r²SCAN", "starting_structure": "a calculated one from the Open Quantum Materials Database"}, "values": {"filled_shells": {"Ru 4d": {"electrons_per_atom": 7.4, "centre_eV": -2.3, "lower_mark_eV": -4.3, "upper_mark_eV": -0.5}, "Ti 3d": {"electrons_per_atom": 2.7, "centre_eV": -2.46, "lower_mark_eV": -4.4, "upper_mark_eV": -0.6}, "Ga 4s": {"electrons_per_atom": 1.0, "centre_eV": -7.42, "lower_mark_eV": -8.8, "upper_mark_eV": -4.3}, "Ga 4p": {"electrons_per_atom": 2.3, "centre_eV": -3.4, "lower_mark_eV": -5.9, "upper_mark_eV": -1.0}}, "states_at_the_fermi_level_per_eV_per_atom": 0.6, "mean_states_per_eV_per_atom_in_ranges_from_the_fermi_level": {"−1.5 to 0 eV": 1.02, "−0.3 to 0 eV": 0.83, "0 to 0.3 eV": 0.44, "0 to 1.5 eV": 0.24}, "shares_at_the_fermi_level_percent": {"Ru 4d": 59, "Ti 3d": 23, "Ga 4p": 7, "Ga 4s": 1, "the rest": 9}, "states_at_the_fermi_level_per_eV_per_atom_of_its_element": {"Ru 4d": 0.72, "Ti 3d": 0.56, "Ga 4s": 0.014, "Ga 4p": 0.18}}, "ground_state": {"method": "r²SCAN", "program": "our DFT code", "energy_above_hull_meV_per_atom": 15, "magnetic_order": "none"}, "notes_on_the_results": {"notes": ["Within 1.5 eV of the Fermi level the density of states, per eV and atom and averaged over about 0.1 eV, is highest (1.28) at the lower end of that range. Within 1.5 eV of the Fermi level it is lowest (0.049) at +1.00 eV.", "The remaining notes are on the crystal's structure and ground state.", "The crystal lies 15 meV per atom above another structure of this formula, one from the Materials Project in space group Fm-3m."]}, "run_times": {"this_property": ["Our DFT code, r²SCAN single point with density of states (4 atoms, 972 k-points, 5,376-point k-mesh for the density of states): 22 s on 4 vCPUs (AMD EPYC)."]}}